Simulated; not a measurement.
{"formula": "Rh2AuBi2", "space_group": "P4/mbm", "property": "orbital make-up of the electronic states", "method": {"name": "r²SCAN, with Löwdin's projections of the states", "program": "our DFT code", "known_error": "In our tests on 61 crystals, our DFT code and VASP agreed within 0.05 eV on a centre and 1 point on a share nine times in ten, but another choice of orbitals often changes a share by 10 to 60% of itself, and typically moves a centre by 0.1 eV, or by 0.3 for an early metal's d and 0.7 for a metal's p."}, "notes": ["Our DFT code projects the states on free atoms' orbitals, made orthogonal by Löwdin's method, and our own script averages over energy, so counts and shares are approximate.", "A shell's centre is the mean energy of the middle 80% of its filled states, over all its element's atoms, and its marks are the means around their 10% and 90% points. Its count includes its share of the bonds, so a formally empty shell has one too.", "Energies are from the Fermi level, and states are counted down to −12 eV, or −17 for Bi 6s and Bi 6p. A shell may have gaps between its marks, so its centre is a mean and needn't be a level. Weight in a distant band can pull a mark far out, and the centre too.", "Densities of states are of both spins, and are converged to about 5%, except beside narrow peaks and in dips. Those at the Fermi level are averaged over about 0.1 eV, so beside a steep edge they take in its tail.", "The rest of the states lies in shells that aren't named, such as most elements' outer s, or in no orbital, as between the atoms. Most metals' empty p shells aren't projected on, so their neighbours' counts and shares take in part of that weight.", "These states are calculated without spin–orbit coupling, which would split Au 5d and Bi 6p."], "structure": {"cell": {"a": 7.391, "c": 3.627}, "sites": [["Rh", "4g", 0.1401, 0.6401, 0], ["Au", "2a", 0, 0, 0], ["Bi", "4h", 0.3403, 0.8403, 0.5]], "relaxed_in": "r²SCAN", "starting_structure": "a calculated one from the Alexandria database"}, "values": {"filled_shells": {"Rh 4d": {"electrons_per_atom": 8.5, "centre_eV": -2.23, "lower_mark_eV": -4.6, "upper_mark_eV": -0.7}, "Au 5d": {"electrons_per_atom": 9.7, "centre_eV": -4.17, "lower_mark_eV": -5.2, "upper_mark_eV": -2.4}, "Bi 6s": {"electrons_per_atom": 1.8, "centre_eV": -11.31, "lower_mark_eV": -12.7, "upper_mark_eV": -5.0}, "Bi 6p": {"electrons_per_atom": 3.0, "centre_eV": -3.94, "lower_mark_eV": -6.3, "upper_mark_eV": -1.1}}, "states_at_the_fermi_level_per_eV_per_atom": 0.59, "mean_states_per_eV_per_atom_in_ranges_from_the_fermi_level": {"−1.5 to 0 eV": 0.86, "−0.3 to 0 eV": 0.54, "0 to 0.3 eV": 0.51, "0 to 1.5 eV": 0.44}, "shares_at_the_fermi_level_percent": {"Rh 4d": 55, "Bi 6p": 22, "Bi 6s": 9, "Au 5d": 3, "the rest": 11}, "states_at_the_fermi_level_per_eV_per_atom_of_its_element": {"Rh 4d": 0.81, "Au 5d": 0.087, "Bi 6s": 0.14, "Bi 6p": 0.32}}, "ground_state": {"method": "r²SCAN", "program": "our DFT code", "energy_above_hull_meV_per_atom": 157, "magnetic_order": "none"}, "notes_on_the_results": {"notes": ["Within 1.5 eV of the Fermi level the density of states, per eV and atom and averaged over about 0.1 eV, is highest (1.15) at −0.75 eV. Within 1.5 eV of the Fermi level it is lowest (0.36) at +0.90 eV."]}, "run_times": {"this_property": ["Our DFT code, r²SCAN single point with density of states (10 atoms, 250 k-points, 1,458-point k-mesh for the density of states): 12 s on 16 vCPUs (AMD EPYC)."]}}